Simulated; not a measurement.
{"formula": "WNi2Zn", "space_group": "P4/mmm", "property": "Bader charges", "method": {"name": "r²SCAN, with Bader's analysis of the density", "program": "our DFT code", "known_error": "In our tests on over 100 crystals, our DFT code's and VASP's mean charges of an element differed by 0.01 e in the median, and by about 0.3 e at most, in perchlorates, where our DFT code's match a calculation with all the electrons."}, "notes": ["A Bader charge is not an oxidation state: in a salt it's usually smaller, and in an alloy it also counts how the atoms share the space.", "Our own script averages the atoms' charges, and gives any maximum of the density on a bond between two like atoms of a non-metal or metalloid to those atoms.", "Electrons between the atoms, as in an electride, count as an atom's unless the density has a maximum there.", "The values leave out spin–orbit coupling."], "values": {"mean_charges_e": {"W": 0.5, "Ni": -0.34, "Zn": 0.19}, "mean_basin_volumes_Å3": {"W": 14.2, "Ni": 11.8, "Zn": 11.3}}, "structure": {"cell": {"a": 2.655, "c": 6.992}, "sites": [["W", "1a", 0, 0, 0], ["Ni", "2h", 0.5, 0.5, 0.2623], ["Zn", "1b", 0, 0, 0.5]], "relaxed_in": "r²SCAN", "starting_structure": "a calculated one from the Alexandria database"}, "ground_state": {"method": "r²SCAN", "program": "our DFT code", "energy_above_hull_meV_per_atom": 58, "magnetic_order": "none"}, "run_times": {"this_property": ["Our DFT code, r²SCAN single point with Bader charges (4 atoms, 4,332 k-points): 25 s on 4 vCPUs (AMD EPYC)."]}}